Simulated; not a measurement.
{"formula": "Ca2Fe3B5", "space_group": "C2", "property": "magnetic ground state among collinear orders", "method": {"name": "r²SCAN", "program": "dft", "known_error": "On metals of V to Ni other than oxides and halides in our tests, it told rightly whether a magnet has a net moment or is an antiferromagnet in 82 of 96, made strong magnets' net moments 14% too large on average, and gave moments to 13 of 22 that have no magnetic order. Its competing phases and elements may have used any of our builds. Put on one zero, their energies agreed within 0.13 meV per atom in nine of ten, but about one magnetic run in fifty ended in another state."}, "notes": ["The moments are spins alone, and a site's is that within a sphere whose radius is about 0.4 of its atom's shortest bond.", "A label such as Fe1 counts that element's sites, in the structure's order.", "r²SCAN puts the magnetic metals Cr, Fe and Co too low in energy beside many of their compounds, so one that has been made can seem unstable, most of all where that element is among its competing phases.", "Plain r²SCAN's moments in the antiferromagnetic metals that we tested were about right where the measured ones are large, but 1 to 2 μB too high where those are about 2 μB or less. Plain r²SCAN also gives moments, small or large, to many metals that have no magnetic order."], "caution": "Some of these results are doubtful; see the notes after them.", "structure": {"cell": {"a": 10.017, "b": 3.848, "c": 7.539, "beta": 123.82}, "sites": [["Ca", "4c", 0.1674, 0, 0.7599], ["Fe", "2a", 0, 0.2166, 0], ["Fe", "4c", 0.1351, 0.4874, 0.4065], ["B", "2b", 0, 0.4915, 0.5], ["B", "4c", 0.0282, 0.7186, 0.1241], ["B", "4c", 0.1433, 0.0053, 0.3241]], "relaxed_in": "r²SCAN", "starting_structure": "a calculated one from the Alexandria database"}, "values": {"magnetic_order": "antiferromagnetic", "kind_of_order_is_decided_in_this_method": true, "net_moment_μB_per_formula_unit": 0.0, "site_moments_μB": {"Fe1": [1.62, -1.62], "Fe2": [0.32, -0.32, 0.04, -0.04]}, "list_of_orders": [{"order": "the ground state's order (spins opposed in all of the Fe1–Fe1 pairs at 3.85 Å, half at 5.36 Å and half at 6.60 Å)", "energy_meV_per_magnetic_atom": -116}, {"order": "parallel spins (1.3 μB on Fe)", "energy_meV_per_magnetic_atom": 0}, {"order": "spins opposed in none of the Fe1–Fe1 pairs at 3.85 Å, all at 5.36 Å and none at 6.60 Å (1.3 μB on Fe)", "energy_meV_per_magnetic_atom": 12.8}, {"order": "spins opposed in none of the Fe1–Fe1 pairs at 3.85 Å, all at 5.36 Å and all at 6.60 Å (1.2 μB on Fe)", "energy_meV_per_magnetic_atom": 21}]}, "ground_state": {"method": "r²SCAN", "program": "dft", "energy_above_hull_meV_per_atom": 130}, "notes_on_the_results": {"notes": ["By their coarse meshes of k-points, the list's energies can be several meV off.", "Spins are opposed in all of the Fe1–Fe1 pairs at 3.85 Å and in half at 5.37 Å. The spins form alternating (1 1 −1) layers, 3.4 Å apart.", "This is the lowest state found from 15 collinear starts. The list's distances and energies, per magnetic atom, are from rougher runs with fewer k-points, on the structure relaxed from parallel spins. With the two compared states relaxed and with the full k-points, this state lies 122 meV per magnetic atom below parallel spins. The list leaves out further states, from +22 up. The atoms that count as magnetic here are 1/3 of the Fe."]}}